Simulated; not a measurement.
{"material": "amorphous SiO₂/largely crystalline HfO₂ with an oxide layer of 50% Sn and 50% Te", "family": "dipole layers between amorphous silica and largely crystalline hafnia", "design": {"dopant": "Sn", "codopant": "Te", "share": 50}, "added_cations_1e14_per_cm2": {"Sn": 3.63, "Te": 3.63}, "method": "Learned potentials made this structure. NEP89 quenched the two films, and PET-MAD relaxed them, and then, with every mass set to 25 u, melted the middle of the stack at 5000 K, held it at 3200 K for 4.5 ps, cooled it to 1400 K in 9 ps and then to 100 K, and relaxed it. r²SCAN in our DFT code at 500 eV (PAW, Γ point, dipole correction) then relaxed it for up to 12 steps, towards 0.12 eV/Å. Atoms tagged 0 stayed where the potentials put them, and those tagged 2 moved as one body. The undoped stacks' and crystalline oxides' values were calculated beforehand in our DFT code, with the same PAW files. A threshold shift is the vacuum step of a blank, which is the same stack with a layer of HfO₂, less this stack's.", "check_against_measurements": {"summary": "This method missed its check against measured shifts twice. At first, against the stack with no layer, only three of La, Al, Y, Mg and Sc had the right sign, where four were asked. The blank was brought in after that, and Ti, Ta, Sr and three lanthanides were tried, the last with Y standing in for them in the melt. Differences between layers were then 0.32 V off (root mean square), where 0.25 was allowed and predicting no change gives 0.44. Against the blank, ten of the 11 shifts were too negative, and two of the three measured as positive weren't reproduced. The most negative shift was about twice the largest reported for it, and for the four new elements with negative measured shifts, differences were no better than predicting none. So the check supports a large change's direction, and not its size. Most measured doses are unknown, and two values are inferred from abstracts. The other elements, and the gap, thickness and energy, are unchecked.", "properties": {"threshold shift": {"bar": "missed, with differences between layers 0.32 V off, where 0.25 was allowed and predicting no change gives 0.44, and two of three measured positive shifts not reproduced", "least_change_taken_as_resolved": "0.75 V"}}}, "limits": "There is no silicon channel, gate metal or fixed charge, and the layer was put at the interface by hand. The potentials have no explicit long-range electrostatics. PET-MAD's energies favour large dipoles more than r²SCAN's do, so it probably exaggerates differences between layers. The slab's free faces can set its gap. The melt's height is fixed by an assumed volume for each oxide, which the added thickness mostly repeats.", "zero_of_the_shifts": "The blank only adds HfO₂ to HfO₂, which should shift nothing, yet its vacuum step lies 0.26 ± 0.05 V from that of the stack with no layer, for an unknown cause. So the zero of these shifts is unsure by about that much, and those from the blank were mostly more negative than the measured ones.", "cells": 126, "threshold_shift_V": {"mean": -0.39, "standard_error": 0.078}, "added_thickness_angstrom": {"mean": 3.21, "standard_error": 0.023}, "slab_gap_r2SCAN_plus_HSE06_opening_eV": {"mean": 3.861, "standard_error": 0.07}, "energy_per_cation_from_crystalline_oxide_eV": {"mean": 0.227, "standard_error": 0.038}, "single_cells_shifts_V": [0.93, -0.06, 0.04, -1.63, -0.43, 0.17, -0.13, -1.14, 0.62, -0.53, 0.35, 1.68, -1.01, -2.52, -0.7, -0.55, -0.44, -0.23, -0.53, -0.09, -1.32, -0.47, -0.52, 0.26, 0.29, -0.55, -0.08, -1.82, -1.04, -0.31, -0.61, -1.22, -1.22, 0.11, -0.57, -1.02, -0.49, -0.39, 0.83, -0.09, 0.15, -1.17, -0.7, 0.28, -0.6, -0.92, 0.27, -1.03, -1.89, 0.31, -1.63, -0.87, -0.23, 0.7, -0.21, -1.27, 0.02, 0.92, -1.04, 0.3, -0.3, -0.44, 0.46, 0.01, -0.32, 0.45, -0.06, 1.01, 0.74, -0.9, 0.47, 0.71, -0.64, 0.25, -2.79, -0.46, -1.44, -0.87, -1.1, -0.39, 2.37, -0.06, -0.26, -0.13, 0.22, -0.89, -0.55, -0.67, -1.38, 0.24, -0.87, -1.06, -0.11, 2.39, 0.13, -1.31, -0.09, -1.34, -1.63, -0.49, -1.45, 0.13, 0.15, -1.01, -0.85, -2.22, -1.13, -0.53, 1.9, -1.12, -0.43, -1.86, 0.85, -0.15, -1.3, -0.99, -0.75, -0.12, -0.78, -1.09, 0.96, -0.66, 0.21, -1.12, 0.71, -0.26], "report": "Means over 126 cells, each ± its standard error. Learned potentials melted, quenched and relaxed them, and r²SCAN relaxed their middles further.\nLeft out: 2 because the gap was under 0.2 eV.\nThreshold shift from the blank: −0.39 ± 0.08 V. Single cells scatter by 0.87 V, with quartiles of −1.01, −0.44 and +0.14 V.\nThat is a dipole of −0.14 ± 0.03 D for each added cation, counted positive where the hafnia's side is positive.\nFrom the stack with no layer, the shift would be −0.13 ± 0.08 V. The check against measurements didn't settle which zero is better.\nFormal ionic charges on the same atoms, with no electronic screening, would give −5.14 ± 0.54 V from the blank.\nIn 4 of the cells, HSE06 at fixed atoms moves the shift by −0.05 ± 0.03 V. That isn't included.\nNo measured shift was compared for Sn.\nNo measured shift was compared for Te.\nSn: effective coordination number 4.9, with Sn–O bonds of 2.03 Å. Of its oxygens, 32% also bind Si and 50% Hf. Its depths have a standard deviation of 2.2 Å.\nTe: effective coordination number 3.3, with Te–O bonds of 1.92 Å. Of its oxygens, 23% also bind Si and 49% Hf. Its depths have a standard deviation of 1.9 Å.\nAgainst the stack with no layer, Si–O–Si bridges change by −1.1 ± 0.2 a cell, and oxygens on just one Si by +2.3 ± 0.5. Against the blank, whose HfO₂ itself opens about two bridges, they change by +0.9 ± 0.2 and −1.7 ± 0.4.\nCells with an O–O bond: 1.\nThickness added to the stack with no layer: +3.21 ± 0.02 Å. The melt was held 3.13 Å taller, by an assumed 43.1 Å³ for each added cation with its oxygen, so this thickness mostly repeats an input.\nGap of the whole slab: 3.86 ± 0.07 eV, against 5.09 in the blank. It is r²SCAN's mean of 2.89 eV, plus the 0.98 eV that HSE06 adds in 4 of the cells.\nIn r²SCAN the highest filled state lies 89% on O, 6% on Te, with 32% in the two unmelted outer layers. In r²SCAN the lowest empty state lies 52% on O, 22% on Te, 20% on Sn, with 2% in the two unmelted outer layers. A state's shares are as our DFT code divides it among the atoms, and another division would give other shares.\nEnergy to take in a cation from SnO₂ (space group 136, relaxed in r²SCAN in VASP) and TeO₂ (space group 61, relaxed in r²SCAN in VASP): +0.23 ± 0.04 eV. It includes what the fast quench leaves in the glass.\nr²SCAN's root mean square force on the melted atoms was 0.26 eV/Å before it relaxed them. The largest force left in a cell has a median of 0.11 eV/Å, and is at most 4.32.", "run_times": ["melt and quench of 2 cells with the learned potential PET-MAD, 64 runs (168 atoms): 2,907 to 5,144 s each on 4 vCPUs (AMD EPYC).", "r²SCAN relaxation in our DFT code, 128 runs (168 atoms): 144 to 926 s each on 16 vCPUs (AMD EPYC, Intel Xeon).", "HSE06 single point in our DFT code, 4 runs (168 atoms): 432 to 620 s each on 16 vCPUs (AMD EPYC)."]}